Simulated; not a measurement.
{"formula": "C20H28NiS6", "space_group": "P-1", "property": "relaxed structure and formation energy", "method": {"name": "r²SCAN+rVV10", "program": "dft", "known_error": "On molecular and organic crystals with hydrogen in our tests, none with a Hubbard U, it put 14 formation energies 0.1 eV per atom below their measured enthalpies, and made volumes 5% too small, on average. Its competing phases and elements may have used any of our builds. Put on one zero, their energies agreed within 0.13 meV per atom in nine of ten, but about one magnetic run in fifty ended in another state."}, "notes": ["The hull is built from a list of measured and predicted phases of these elements, in the same method. Most of those were relaxed by a learned potential and then loosely by DFT, which in a few left the potential's cell as it was.", "In our tests the cohesive energies of 22 transition metals missed by 0.4 eV per atom on average, and a compound carries its elements' errors in proportion.", "The formation energy leaves out zero-point energy, which matters with so much hydrogen.", "The cohesive energy is relative to free atoms, and not to free molecules.", "An organic compound can lie far above the hull and still keep, since its bonds change only over high barriers.", "The groups are judged by their atoms' distances, and leave out bonds to metals.", "A label such as C1 counts that element's sites, in the structure's order.", "Our list of phases has no other structure of this formula, so none was compared."], "caution": "Some of these results are doubtful; see the notes after them.", "structure": {"cell": {"a": 5.555, "b": 8.234, "c": 12.189, "alpha": 96.82, "beta": 98.5, "gamma": 100.03}, "sites": [["Ni", "1a", 0, 0, 0], ["C", "2i", 0.0356, 0.5103, 0.2852], ["C", "2i", 0.0651, 0.3445, 0.6588], ["C", "2i", 0.1759, 0.6165, 0.7838], ["C", "2i", 0.2324, 0.576, 0.2178], ["C", "2i", 0.2851, 0.953, 0.6225], ["C", "2i", 0.3112, 0.7721, 0.6284], ["C", "2i", 0.3395, 0.7355, 0.7474], ["C", "2i", 0.4631, 0.1832, 0.1639], ["C", "2i", 0.4786, 0.272, 0.4304], ["C", "2i", 0.488, 0.2385, 0.0606], ["H", "2i", 0.0875, 0.7509, 0.3896], ["H", "2i", 0.1223, 0.449, 0.3511], ["H", "2i", 0.1652, 0.2869, 0.7226], ["H", "2i", 0.1309, 0.9825, 0.662], ["H", "2i", 0.1579, 0.6488, 0.1562], ["H", "2i", 0.1387, 0.6922, 0.5826], ["H", "2i", 0.1917, 0.3865, 0.6027], ["H", "2i", 0.2519, 0.9743, 0.5351], ["H", "2i", 0.3021, 0.4752, 0.1741], ["H", "2i", 0.3, 0.1935, 0.3909], ["H", "2i", 0.3889, 0.6591, 0.2734], ["H", "2i", 0.4537, 0.0397, 0.6655], ["H", "2i", 0.4645, 0.4019, 0.4272], ["H", "2i", 0.4875, 0.7461, 0.4817], ["S", "2i", 0.201, 0.0408, 0.1677], ["S", "2i", 0.2519, 0.6076, 0.9267], ["S", "2i", 0.2775, 0.164, 0.9426]], "relaxed_in": "r²SCAN+rVV10", "before_relaxation": {"source": "a measured one from the Crystallography Open Database", "space_group": "P-1", "cell": {"a": 5.636, "b": 8.354, "c": 12.398, "alpha": 97.79, "beta": 97.99, "gamma": 100.49}, "sites": [["Ni", "1a", 0, 0, 0], ["C", "2i", 0.0284, 0.5091, 0.2825], ["C", "2i", 0.0637, 0.3472, 0.6608], ["C", "2i", 0.1849, 0.6178, 0.786], ["C", "2i", 0.2227, 0.5709, 0.2152], ["C", "2i", 0.29, 0.9521, 0.6309], ["C", "2i", 0.3167, 0.7735, 0.6347], ["C", "2i", 0.3438, 0.7354, 0.7509], ["C", "2i", 0.4579, 0.1833, 0.1607], ["C", "2i", 0.4754, 0.2678, 0.4249], ["C", "2i", 0.4824, 0.2396, 0.061], ["H", "2i", 0.0754, 0.7348, 0.3826], ["H", "2i", 0.1072, 0.4554, 0.3412], ["H", "2i", 0.1509, 0.2963, 0.7165], ["H", "2i", 0.1526, 0.9741, 0.6671], ["H", "2i", 0.1535, 0.6317, 0.1606], ["H", "2i", 0.1615, 0.7006, 0.5929], ["H", "2i", 0.1752, 0.3872, 0.6117], ["H", "2i", 0.2593, 0.9686, 0.5539], ["H", "2i", 0.2766, 0.4766, 0.1772], ["H", "2i", 0.3197, 0.1971, 0.3872], ["H", "2i", 0.3628, 0.644, 0.2646], ["H", "2i", 0.4409, 0.0277, 0.6694], ["H", "2i", 0.4668, 0.3838, 0.4243], ["H", "2i", 0.493, 0.7511, 0.4986], ["S", "2i", 0.2026, 0.0388, 0.1645], ["S", "2i", 0.261, 0.6067, 0.9258], ["S", "2i", 0.2737, 0.1669, 0.9444]]}}, "values": {"formation_energy_eV_per_atom": -0.096, "energy_above_hull_meV_per_atom": 93, "cohesive_energy_eV_per_atom": 4.51, "band_gap_eV": 0.66, "gap_is_direct": true, "least_direct_gap_eV": 0.66, "density_g_per_cm3": 1.61, "volume_Å3_per_atom": 9.76, "magnetic_order": "none", "covalent_groups_of_non_metals_per_formula_unit": {"C10H14S3": 2}, "dimensions_of_bonding": 0, "is_polar": false, "nearest_neighbours_Å": {"C–H": 1.09, "C–C": 1.38, "C–S": 1.69, "Ni–S": 2.12}, "neighbours": {"Ni": "4 S (2 at 2.12 and 2 at 2.14 Å) [NiS₄ square, angles 87 to 93°]", "C1 and C6": "1 H at 1.09 Å and 3 C at 1.50 to 1.54 Å", "C2, C4, C5 and C9": "3 H at 1.09 Å and 1 C at 1.53 to 1.54 Å", "C3 and C8": "2 C at 1.38 to 1.50 Å (113 to 128° apart) and 1 S at 1.71 to 1.74 Å", "C7": "3 C (1 at 1.38, 1 at 1.43 and 1 at 1.51 Å)", "C10": "1 C at 1.41 Å and 2 S at 1.69 and 1.72 Å", "H1, H2, H3, H4, H5, H6, H7, H8, H9, H10, H11, H12, H13 and H14": "1 C at 1.09 Å", "S1 and S3": "1 C at 1.69 to 1.71 Å and 1 Ni at 2.12 to 2.14 Å (C–S–Ni 103 to 104°)", "S2": "2 C at 1.72 and 1.74 Å (91° apart)"}, "lowest_mixture_of_other_formulas": [{"formula": "CH4", "space_group": "I-43m", "share_of_atoms": 0.636, "formation_energy_eV_per_atom": -0.258, "structure_is_from": "the Materials Project"}, {"formula": "C", "share_of_atoms": 0.236}, {"formula": "S", "share_of_atoms": 0.073}, {"formula": "NiS2", "space_group": "Pa-3", "share_of_atoms": 0.054, "formation_energy_eV_per_atom": -0.46, "structure_is_from": "the Materials Project"}], "energy_above_that_mixture_meV_per_atom": 93}, "measured": ["Measured at 150 K: a = 5.636 Å, b = 8.354 Å, c = 12.398 Å, α = 97.79°, β = 97.99° and γ = 100.49° (Andrade et al., Inorganic Chemistry Frontiers, 2017; COD 4349587). The relaxed volume is 4.2% smaller. In the measured cell, the relaxed fractional coordinates put every atom but H within 0.11 Å of its measured place, and every H within 0.25 Å. A measured place of H is often rough, above all where it was found with X-rays, which hardly see H and put it too near the atom that it is bonded to."], "notes_on_the_results": {"notes": ["DFT reaches this structure both by itself and after a learned potential has taken the relaxation's first steps. No distortion of lower symmetry was looked for, except any that an order of spins or orbitals brings, so the crystal may be unstable against one.", "With a gap as narrow as this crystal's, r²SCAN+rVV10 can put the wrong valley lowest, as it does in Ge.", "The strongest bonds, judged by their lengths, form separate NiC₂₀H₂₈S₆ groups, and the shortest contact between those is H–H at 2.11 Å. Between atoms other than H it is C–S at 3.61 Å.", "The formation energy is relative to ferromagnetic fcc Ni, graphite, H₂ molecules and orthorhombic S₈.", "No lower state came from starting with parallel spins.", "The band gap is direct, at the zone-boundary point k = (0.5, −0.5, 0). The conduction bands are as low at the zone-boundary point k = (−0.5, 0.5, 0.5), to within 0.01 eV. Here k is in the reciprocal axes of the conventional cell.", "In our tests on crystals of molecules, so narrow a gap in r²SCAN+rVV10 was typically 40 to 50% narrower than HSE06's."]}, "run_times": {"relaxation_and_ground_state": ["The learned potential PET-OMat, first guess at the structure, which DFT may not use (55 atoms): 21 s on 4 vCPUs (Intel Xeon).", "r²SCAN+rVV10 single point, 7 runs (55 atoms): from 7 s (24 k-points, light settings) to 36 s (84 k-points, spin-polarised) on 16 vCPUs (AMD EPYC), summing to 2.1 min.", "r²SCAN+rVV10 relaxation, 5 runs (55 atoms): from 14 s (20 k-points, 6 steps) to 33 s (84 k-points, 2 steps) on 16 vCPUs, summing to 1.8 min.", "r²SCAN+rVV10 single point with band energies, 2 runs (55 atoms, 48 k-points): 15 s (bands at 45 k-points) and 26 s (bands at 154 k-points) on 16 vCPUs (AMD EPYC).", "Together these used 75 vCPU-minutes."]}}